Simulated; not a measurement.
{"formula": "C8H8N2O", "space_group": "P-1", "property": "orbital make-up of the electronic states", "method": {"name": "r²SCAN+rVV10, with Löwdin's projections of the states", "program": "our DFT code", "known_error": "In our tests on 61 crystals, our DFT code and VASP agreed within 0.05 eV on a centre and 1 point on a share nine times in ten, but another choice of orbitals often changes a share by 10 to 60% of itself, and typically moves a centre by 0.1 eV, or by 0.3 for an early metal's d and 0.7 for a metal's p."}, "notes": ["Our DFT code projects the states on free atoms' orbitals, made orthogonal by Löwdin's method, and our own script averages over energy, so counts and shares are approximate.", "A shell's centre is the mean energy of the middle 80% of its filled states, over all its element's atoms, and its marks are the means around their 10% and 90% points. Its count includes its share of the bonds, so a formally empty shell has one too.", "Energies are from the valence-band top, and states are counted down to −12 eV. A shell may have gaps between its marks, so its centre is a mean and needn't be a level. Weight in a distant band can pull a mark far out, and the centre too.", "The shares of the highest filled and the lowest empty state are means over any states that are degenerate with them. Those within 0.3 eV can differ, since a flatter band nearby can outweigh that state.", "The rest of the states lies in shells that aren't named, such as most elements' outer s, or in no orbital, as between the atoms.", "The remaining notes are on the crystal's structure and ground state.", "In a crystal of molecules, the gap in r²SCAN+rVV10 was typically 35 to 45% narrower than by G₀W₀ in our tests."], "caution": "Some of these results are doubtful; see the notes after them.", "values": {"filled_shells": {"C 2p": {"electrons_per_atom": 2.7, "centre_eV": -5.15, "lower_mark_eV": -9.2, "upper_mark_eV": -2.0}, "H 1s": {"electrons_per_atom": 0.6, "centre_eV": -5.52, "lower_mark_eV": -10.1, "upper_mark_eV": -3.3}, "O 2p": {"electrons_per_atom": 4.7, "centre_eV": -3.34, "lower_mark_eV": -6.9, "upper_mark_eV": -0.8}, "N 2p": {"electrons_per_atom": 3.6, "centre_eV": -4.65, "lower_mark_eV": -10.2, "upper_mark_eV": -1.7}}, "shares_within_0.3_eV_of_the_valence_band_top_percent": {"C 2p": 56, "O 2p": 23, "N 2p": 18, "H 1s": 1, "the rest": 1}, "shares_within_0.3_eV_of_the_conduction_band_bottom_percent": {"C 2p": 70, "N 2p": 19, "H 1s": 8, "the rest": 3}, "shares_of_the_highest_filled_state_percent": {"C 2p": 56, "O 2p": 24, "N 2p": 18, "H 1s": 1, "the rest": 1}, "shares_of_the_lowest_empty_state_percent": {"C 2p": 70, "N 2p": 19, "H 1s": 8, "the rest": 3}}, "structure": {"cell": {"a": 3.798, "b": 7.207, "c": 12.555, "alpha": 77.67, "beta": 89.58, "gamma": 90.12}, "sites": [["C", "2i", 0.0142, 0.1612, 0.3776], ["C", "2i", 0.0226, 0.4419, 0.2179], ["C", "2i", 0.0323, 0.7211, 0.0592], ["C", "2i", 0.0705, 0.6404, 0.6764], ["C", "2i", 0.0655, 0.369, 0.8262], ["C", "2i", 0.2487, 0.2664, 0.7609], ["C", "2i", 0.3509, 0.351, 0.6509], ["C", "2i", 0.3534, 0.0774, 0.8031], ["H", "2i", 0.1688, 0.856, 0.0551], ["H", "2i", 0.1521, 0.1592, 0.4539], ["H", "2i", 0.1662, 0.3579, 0.1704], ["H", "2i", 0.1751, 0.0936, 0.3249], ["H", "2i", 0.2014, 0.2453, 0.9917], ["H", "2i", 0.2007, 0.6289, 0.0229], ["H", "2i", 0.2273, 0.9221, 0.602], ["H", "2i", 0.3256, 0.6038, 0.5368], ["O", "2i", 0.4777, 0.7301, 0.411], ["N", "2i", 0.2475, 0.5372, 0.6154], ["N", "2i", 0.4448, 0.9239, 0.84]], "relaxed_in": "r²SCAN+rVV10", "starting_structure": "a measured one from the Crystallography Open Database"}, "ground_state": {"method": "r²SCAN+rVV10", "program": "our DFT code", "energy_above_hull_meV_per_atom": 171, "magnetic_order": "none"}, "notes_on_the_results": {"notes": ["What a shell has below the lowest energy that is counted, as in the 2s bands of N, O and F, is left out, so its count can be short. That limit may run through a band here, so the marks and centres of H 1s and N 2p may depend on it.", "The remaining notes are on the crystal's structure and ground state.", "Its volume ends 9% smaller than in the measured structure from which it began. The calculation leaves out thermal and zero-point expansion."]}, "run_times": {"this_property": ["Our DFT code, r²SCAN+rVV10 single point with density of states (38 atoms, 84 k-points, 600-point k-mesh for the density of states): 52 s on 16 vCPUs (AMD EPYC)."]}}